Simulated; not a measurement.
{"formula": "Rb6US6", "space_group": "R-3", "property": "refractive index and optical absorption", "method": {"name": "r²SCAN+rVV10 by independent particles, moved to HSE06's gap, without excitons, local fields, phonons or spin–orbit coupling", "program": "dft", "known_error": "In our tests on 54 crystals with direct gaps over 1.2 eV, it missed the refractive index measured below the gap by 3% on average, while Abbe numbers were about a quarter too high, and absorption near the edge was often only half the measured."}, "notes": ["The onsets share the error of HSE06's gap. In our three tests on gaps that end in an empty f level, HSE06 without spin–orbit coupling lay 0 to 1.1 eV above the measured optical gap.", "Coordinates of k are in the reciprocal axes of the conventional cell.", "The remaining notes are on the crystal's structure and ground state.", "The gap in r²SCAN+rVV10 is typically 20 to 30% too narrow, by our tests.", "With spin–orbit coupling a gap in r²SCAN+rVV10 is usually too narrow, so it needn't be nearer the real one than the gap without."], "caution": "Some of these results are doubtful; see the notes after them.", "structure": {"cell": {"a": 13.049, "c": 7.916}, "sites": [["Rb", "18f", 0.055, 0.2696, 0.6181], ["U", "3a", 0, 0, 0], ["S", "18f", 0.031, 0.1774, 0.1853]], "relaxed_in": "r²SCAN+rVV10", "starting_structure": "a guess, made by putting other elements into another crystal's structure, and relaxing or resizing it with learned potentials"}, "values": {"refractive_index_at_long_wavelengths": 2.08, "electronic_permittivity": 4.33, "refractive_index_at_589_nm": 2.26, "refractive_index_at_589_nm_by_polarisation": {"across c": 2.27, "along c": 2.22}, "birefringence_at_long_wavelengths": 0.028, "birefringence_at_589_nm": 0.049, "abbe_number": null, "onset_of_direct_absorption_at_1_per_μm_eV": 2.78, "onset_above_band_gap_eV": 0.37, "onset_of_direct_absorption_at_10_per_μm_eV": 2.82, "direct_absorption_at_589_nm_per_μm": 0, "efficiency_of_an_ideal_solar_cell_0.5_μm_thick_by_direct_absorption_percent": 6.9}, "ground_state": {"method": "r²SCAN+rVV10", "program": "dft", "energy_above_hull_meV_per_atom": 0, "magnetic_order": "none"}, "notes_on_the_results": {"notes": ["Every transition is moved up by 1.18 eV, which makes the least direct gap 2.42 eV, as in HSE06. That is also its band gap, to within 0.02 eV.", "The transition across r²SCAN+rVV10's least direct gap, at a point near k = (0.2, −0.04, 0.55), is forbidden or nearly so: its Kane energy 2|p|²/m is under 0.01 eV. The first transition at that point whose mean Kane energy is 1 eV or more lies 2.89 eV higher.", "Direct absorption that is under 1 per μm, but can still matter in a thick piece, begins at the least direct gap of 2.42 eV.", "The polarisations' onsets lie close together: their spread, from where one reaches 1 per μm to where all do, is 0.03 eV.", "Up to 9 eV, the mean ε₂, smoothed by 0.1 eV, has 7 peaks, of which the lowest in energy and the most prominent are 5.0 at 2.9 eV, 2.7 at 3.5 eV, 5.4 at 5.4 eV and 4.6 at 6.5 eV.", "The mean index rises by 0.2610 from 656 to 486 nm, for an Abbe number of 4.8, which doesn't count, since the crystal absorbs at or near those wavelengths.", "Sunlight (AM1.5G) offers 7.4 mA/cm² above the band gap of 2.41 eV, of which a film 500 nm thick on a mirror, with no reflection at its front, absorbs 3.6. With only the radiative loss of a perfect absorber with that gap, a film's efficiency would be 6.9%.", "With an empty 5f shell, the real absorption can begin far under HSE06's gap. UO₃'s begins about 1 eV under it (Wei et al., Chem. Sci. 16, 6744, 2025), and uranyl salts absorb from 2.5 eV (Skrodzki et al., Sci. Rep. 8, 11629, 2018), though our HSE06 gives UO₂F₂ a gap of 5.0 eV. If p, d or f levels of uranium form a band edge, spin–orbit coupling mixes them, which can brighten a weak or forbidden transition, though not one that parity forbids. r²SCAN+rVV10 misplaces the f levels of uranium, so the transitions from or to them are unreliable.", "Spin–orbit coupling, which is left out, narrows the least direct gap by 0.28 eV, and may move the onsets by as much.", "The remaining notes are on the crystal's structure and ground state.", "The crystal's relaxation moved far from the starting structure."]}, "run_times": {"this_property": ["HSE06 single point with band energies (13 atoms, 54 k-points, bands at 3 k-points): 2.9 min on 16 vCPUs (Intel Xeon).", "r²SCAN+rVV10 single point with independent-particle optics (13 atoms, 54 k-points, 133 bands, k·p interpolation between the k-points): 59 s on 4 vCPUs (Intel Xeon).", "r²SCAN+rVV10 single point with independent-particle optics (13 atoms, 54 k-points, 1 k-point for the optics, 33 empty bands): 55 s on 4 vCPUs (Intel Xeon).", "Together these used 54 vCPU-minutes."]}}